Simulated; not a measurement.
{"formula": "Ca3Au", "space_group": "Pnma", "property": "surface energy and work function", "of": {"face": "(1 0 0)", "termination": "Ca, with Au at 0.67 Å beneath it as cut"}, "method": {"name": "r²SCAN on a slab", "program": "dft", "known_error": "In our r²SCAN tests, work functions were 0.2 eV too low on average and up to 0.7 (37 faces of 16 crystals), and five elements' mean surface energies within 21% of measurement; compounds' are untested."}, "notes": ["The surface stress is rough: in our test on one face of a metal, it went from 0.8 to 1.9 N/m with the mesh and the thickness.", "The cut breaks 8.8 Ca–Au (3.02 to 3.05 Å) and 8.8 Ca–Ca (3.75 to 3.76 Å) bonds per nm², for the two new faces together.", "The slab is bare and stoichiometric. A learned potential (PET-OMat) chose its cut and starting positions, from which r²SCAN relaxed it. A reconstruction may have been missed, and no other thickness was tried.", "The values leave out spin–orbit coupling."], "values": {"surface_energy_J_per_m2": 0.67, "work_function_eV": 2.79, "tensile_surface_stress_averaged_over_directions_N_per_m": 0.4, "outer_atoms_move_out_from_slab_middle_A": {"Ca": -0.08}}, "structure": {"cell": {"a": 7.765, "b": 9.936, "c": 6.831}, "sites": [["Ca", "4c", 0.0367, 0.25, 0.1449], ["Ca", "8d", 0.1732, 0.0654, 0.6655], ["Au", "4c", 0.3774, 0.25, 0.9523]], "relaxed_in": "r²SCAN", "starting_structure": "a measured one from the Crystallography Open Database", "slab": {"atoms": 32, "thickness_A": 15.5, "surface_cell": {"a": 6.83, "b": 9.94, "gamma": 90.0}}}, "ground_state": {"method": "r²SCAN", "program": "dft", "energy_above_hull_meV_per_atom": 1, "magnetic_order": "none"}, "notes_on_the_results": {"notes": ["Another cut of this face gives 0.63 J/m²."]}, "run_times": {"this_property": ["The learned potential PET-OMat, first guess at the structure, which DFT may not use (16 atoms): 11 s on 4 vCPUs (AMD EPYC).", "The learned potential PET-OMat, screening and relaxations of candidate slabs, 3 runs (at most 112 atoms): from 61 s (1 face) to 4.1 min (14 faces) on 16 vCPUs (AMD EPYC), summing to 6.8 min.", "r²SCAN relaxation in a fixed cell, 5 runs (cell with vacuum, 4 steps): from 56 s (32 atoms, 30 k-points) to 4.5 min (64 atoms, 12 k-points) on 16 vCPUs (AMD EPYC), summing to 9.8 min.", "r²SCAN single point, 9 runs: from 28 s (16 atoms, 432 k-points) to 4.5 min (64 atoms, 24 k-points, cell with vacuum) on 16 vCPUs (AMD EPYC), summing to 12 min.", "Together these used 7.7 vCPU-hours.", "These runs were for 5 cuts of its faces together."]}}